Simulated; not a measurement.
{"formula": "Cr2AlB2", "space_group": "Cmmm", "property": "phonon-limited electrical resistivity", "method": {"name": "An attempt at harmonic phonons and their coupling to each spin's electrons by linear response in PBEsol, without spin–orbit coupling", "program": "dft", "known_error": "It leaves out magnons and disorder of the spins, and in our tests it gave 0.24 to 0.79 times the measured resistivities of seven magnets that are ordered at 300 K, and Fe's current a polarisation of 21%, against 77% measured in a film (arXiv:2412.20531)."}, "notes": ["It's in PBEsol since we don't run r²SCAN's linear response on magnets.", "The remaining notes are on the crystal's structure and ground state.", "r²SCAN can give a metal moments that are too large, or that the real one lacks, and can choose the wrong order."], "values": {"resistivity_300K_microohm_cm": null}, "structure": {"cell": {"a": 2.917, "b": 10.998, "c": 2.928}, "sites": [["Cr", "4i", 0, 0.1478, 0], ["Al", "2c", 0.5, 0, 0.5], ["B", "4j", 0, 0.2945, 0.5]], "relaxed_in": "r²SCAN", "starting_structure": "a calculated one from the Materials Project"}, "ground_state": {"method": "r²SCAN", "program": "dft", "energy_above_hull_meV_per_atom": 0, "magnetic_order": "antiferromagnetic"}, "notes_on_the_results": {"notes": ["No value is given. PBEsol loses its moments, so the response would be of another state than the ground state's. Either state may be the real one."]}, "run_times": {"this_property": ["PBEsol single point, 2 runs (10 atoms): 6 s (96 k-points, spin-polarised) and 19 s (1,008 k-points) on 4 vCPUs (AMD EPYC).", "PBEsol single point (10 atoms, 1,008 k-points, spin-polarised): 9 s on 16 vCPUs (AMD EPYC).", "PBEsol relaxation (10 atoms, 400 k-points, 6 steps): 7 s on 16 vCPUs (AMD EPYC).", "Together these used 5.9 vCPU-minutes."]}}